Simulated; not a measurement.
{"formula": "MgSnN2", "space_group": "Pna2_1", "property": "Seebeck coefficient against doping and temperature", "of": {"carriers": "electrons"}, "method": {"name": "Boltzmann equation at a constant relaxation time, on r²SCAN's bands with spin–orbit coupling", "program": "The DFT code and BoltzTraP2 26.3.1"}, "notes": ["BoltzTraP2 interpolated the bands from 115 k-points that symmetry leaves distinct, and misses further points near the edges by about 2 meV.", "Each mass is that of one parabolic band with as many electrons and the same conductivity or Seebeck coefficient.", "The values without an axis are for grains of all orientations side by side.", "While one sign of carrier conducts, the coefficient depends on how the relaxation time changes with energy, and not on its length. The second set of values has scattering in proportion to the density of states, which in doped crystals missed measurements by more, nearly always falling short, and sometimes had the wrong sign.", "The highest power factor is sought among the dopings of 10¹⁷ to 10²¹ per cm³ that give the coefficient the carriers' own sign, and leave the Fermi level within 0.5 eV of the gap.", "Doping only moves the Fermi level in the static crystal's bands, which is crude at 10²¹ per cm³. Phonon drag and polarons are left out, and whether the crystal can be so doped or so heated isn't calculated.", "The remaining notes are on the crystal's structure and ground state.", "The gap in r²SCAN is typically 20 to 30% too narrow, by our tests."], "caution": "Some of these results are doubtful; see the notes after them.", "values": {"net_doping_per_cm3": [1e+18, 1e+19, 1e+20, 1e+21], "seebeck_coefficient_microvolt_per_K": {"300 K": [-278, -110, -30, null], "600 K": [-370, -184, -59, null], "900 K": [-426, -235, -87, null]}, "seebeck_coefficient_with_scattering_by_density_of_states_microvolt_per_K": {"300 K": [-228, -73, -11, null], "600 K": [-314, -134, -24, null], "900 K": [-367, -178, -41, null]}, "seebeck_coefficient_by_axis_microvolt_per_K": {"a": {"300 K": [-278, -111, -30, null], "600 K": [-370, -184, -59, null], "900 K": [-426, -235, -87, null]}, "b": {"300 K": [-278, -111, -30, null], "600 K": [-370, -184, -60, null], "900 K": [-426, -235, -88, null]}, "c": {"300 K": [-278, -110, -30, null], "600 K": [-369, -184, -59, null], "900 K": [-426, -234, -87, null]}}, "conductivity_over_relaxation_time_1e18_per_ohm_m_s": {"300 K": [0.15, 1.4, 11, null], "600 K": [0.14, 1.3, 10, null], "900 K": [0.13, 1.2, 10, null]}, "conductivity_over_relaxation_time_by_axis_1e18_per_ohm_m_s": {"a": {"300 K": [0.14, 1.4, 11, null], "600 K": [0.13, 1.3, 10, null], "900 K": [0.12, 1.2, 10, null]}, "b": {"300 K": [0.14, 1.3, 10, null], "600 K": [0.13, 1.2, 10, null], "900 K": [0.12, 1.2, 9.8, null]}, "c": {"300 K": [0.15, 1.5, 11, null], "600 K": [0.14, 1.4, 11, null], "900 K": [0.13, 1.3, 11, null]}}, "undoped_seebeck_coefficient_microvolt_per_K": {"900 K": -729}, "undoped_seebeck_coefficient_with_scattering_by_density_of_states_microvolt_per_K": {"900 K": -862}, "undoped_seebeck_coefficient_by_axis_microvolt_per_K": {"a": {"900 K": -766}, "b": {"900 K": -799}, "c": {"900 K": -638}}, "undoped_conductivity_over_relaxation_time_1e18_per_ohm_m_s": {"900 K": 0.00041}, "undoped_conductivity_over_relaxation_time_by_axis_1e18_per_ohm_m_s": {"a": {"900 K": 0.0004}, "b": {"900 K": 0.00038}, "c": {"900 K": 0.00046}}, "undoped_carriers_of_each_sign_per_cm3": {"900 K": 3000000000000000.0}, "fermi_level_above_the_conduction_band_bottom_eV": {"300 K": [-0.01, 0.08, 0.35, null], "600 K": [-0.09, 0.05, 0.35, null], "900 K": [-0.19, 0.01, 0.33, null]}, "conductivity_mass_in_electron_masses": {"300 K": [0.19, 0.2, 0.26, null], "600 K": [0.21, 0.22, 0.27, null], "900 K": [0.22, 0.23, 0.28, null]}, "seebeck_mass_in_electron_masses": {"300 K": [0.18, 0.19, 0.21, null], "600 K": [0.19, 0.19, 0.22, null], "900 K": [0.2, 0.2, 0.22, null]}, "highest_power_factor_over_relaxation_time_1e10_W_per_m_K2_s": {"300 K": 1.7, "600 K": 4.7, "900 K": 8.5}, "doping_at_that_power_factor_per_cm3": {"300 K": 7e+18, "600 K": 2e+19, "900 K": 4e+19}, "seebeck_coefficient_at_that_power_factor_microvolt_per_K": {"300 K": -132, "600 K": -137, "900 K": -134}, "gap_of_these_bands_eV": 1.58}, "structure": {"cell": {"a": 5.913, "b": 6.878, "c": 5.477}, "sites": [["Mg", "4a", 0.0831, 0.1246, 0], ["Sn", "4a", 0.0834, 0.6257, 0.0029], ["N", "4a", 0.0788, 0.6221, 0.382], ["N", "4a", 0.0852, 0.1276, 0.3843]], "relaxed_in": "r²SCAN", "starting_structure": "a calculated one from the Materials Project"}, "ground_state": {"method": "r²SCAN", "program": "dft", "energy_above_hull_meV_per_atom": 0, "magnetic_order": "none"}, "notes_on_the_results": {"notes": ["The bands have a gap of 1.58 eV, against a gap of 1.58 eV without spin–orbit coupling.", "Within 0.3 eV of their bottom, the conduction bands have minima at Γ (one valley).", "The undoped values hang on the gap, and the coefficient above all on the assumption that electrons and holes have the same relaxation time. At 900 K they hold only for a perfect crystal, since a real one's defects can outnumber so few carriers. At 900 K the coefficient can be tens of μV/K off, since the sums count no state over 18 kT from the Fermi level. At 300 and 600 K the gap is too wide for the sums to give them.", "A null Seebeck coefficient at one doping is where the Fermi level would lie over 0.5 eV beyond the gap, which wasn't calculated."], "on_the_method": {"known_error": "In our only tests with gaps over 1 eV in r²SCAN, on three oxides and TiCoSb, whose gaps reach 2.2 eV, it fell short of all 14 measured coefficients, typically by a third."}}, "run_times": {"this_property": ["r²SCAN+SOC single point with band energies, 4 runs (16 atoms, 48 k-points): from 15 s (bands at 4 k-points) to 31 s (bands at 61 k-points) on 16 vCPUs (AMD EPYC), summing to 98 s.", "BoltzTraP2, band interpolation and Boltzmann transport (16 atoms, 18 bands, 115 irreducible k-points): 9 s on 4 vCPUs (AMD EPYC).", "BoltzTraP2, band interpolation and search for valleys (16 atoms, 18 bands, 115 irreducible k-points): 6 s on 4 vCPUs (AMD EPYC).", "Together these used 27 vCPU-minutes."]}}